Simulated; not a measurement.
{"formula": "Ba2Cu2NiF12", "space_group": "P-1", "property": "Bader charges", "method": {"name": "r²SCAN+U (U = 3 eV on Cu and 2.4 eV on Ni), with Bader's analysis of the density", "program": "our DFT code", "known_error": "In our tests on over 100 crystals, our DFT code's and VASP's mean charges of an element differed by 0.01 e in the median, and by about 0.3 e at most, in perchlorates, where our DFT code's match a calculation with all the electrons."}, "notes": ["Sites are numbered by element in the order of the structure's list, and are given only where an element's atoms differ by 0.05 e or more.", "A Bader charge is not an oxidation state: in a salt it's usually smaller, and in an alloy it also counts how the atoms share the space.", "Our own script averages the atoms' charges, and gives any maximum of the density on a bond between two like atoms of a non-metal or metalloid to those atoms.", "The remaining notes are on the crystal's structure and ground state.", "In our tests on five chlorides and bromides, the gap in r²SCAN with a U was up to 1.5 eV too narrow. We have tested no fluoride, whose gap may be several eV too narrow.", "r²SCAN+U can choose the wrong magnetic order, or give one to a crystal that really has none.", "Where Cu is beyond divalent, the gap and the moments can be false: r²SCAN with a U gave both to LaCuO₃, whose films are paramagnetic metals (Wang et al., arXiv:2504.07369, 2025)."], "caution": "The crystal's structure or ground state is in some doubt; see the notes after the results.", "values": {"mean_charges_e": {"Ba": 1.77, "Cu": 1.72, "Ni": 1.56, "F": -0.71}, "charges_of_unlike_sites_e": {"F1": -0.77, "F2": -0.69, "F3": -0.69, "F4": -0.71, "F5": -0.68, "F6": -0.72}, "mean_basin_volumes_Å3": {"Ba": 23.3, "Cu": 7.1, "Ni": 8.2, "F": 12.9}}, "structure": {"cell": {"a": 5.252, "b": 6.838, "c": 7.455, "alpha": 63.49, "beta": 70.82, "gamma": 73.84}, "sites": [["Ba", "2i", 0.206, 0.295, 0.2512], ["Cu", "2i", 0.438, 0.7214, 0.3415], ["Ni", "1a", 0, 0, 0], ["F", "2i", 0.0541, 0.7104, -0.0006], ["F", "2i", 0.1102, 0.8829, 0.2662], ["F", "2i", 0.2537, 0.4664, 0.5416], ["F", "2i", 0.3271, 0.8397, 0.5428], ["F", "2i", 0.38, 0.0358, 0.8365], ["F", "2i", 0.474, 0.4041, 0.851]], "relaxed_in": "r²SCAN+U (U = 3 eV on Cu and 2.4 eV on Ni)", "starting_structure": "a guess, made by putting other elements into another crystal's structure, and relaxing or resizing it with learned potentials"}, "ground_state": {"method": "r²SCAN+U", "program": "our DFT code", "energy_above_hull_meV_per_atom": 0, "magnetic_order": "ferrimagnetic", "kind_of_order_is_decided_in_this_method": false}, "notes_on_the_results": {"notes": ["The remaining notes are on the crystal's structure and ground state.", "The magnetic order is undecided, since the lowest states are too close to rank with confidence.", "The gap depends on the order: in r²SCAN+U and on the same k-points, another state, with opposed spins and no net moment, has a gap that is 0.09 eV wider."]}, "run_times": {"this_property": ["Our DFT code, r²SCAN+U single point with Bader charges (17 atoms, 210 k-points, spin-polarised): 86 s on 16 vCPUs (AMD EPYC)."]}}